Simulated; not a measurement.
{"conductor": "Rh (fcc)", "boundary": "Σ5 (210)[001] symmetric tilt boundary", "disorientation_deg": 36.9, "guest": "N", "series": ["The resistance that guests add to the Σ5 (210)[001] symmetric tilt boundary of Rh (fcc)", "The resistance that N adds to conductors' grain boundaries"], "method": "Landauer transmission at zero bias between two semi-infinite perfect crystals, from plane-wave PAW DFT in our DFT code, in r²SCAN, PBEsol and LAK (the meta-GGA of Lebeda, Aschebrock and Kümmel), all on one structure. The junction's potential comes from a slab of 60 atoms, with about 15 Å or more of each crystal, k-points that span 38 Å or more, a Gaussian smearing of 0.1 eV and no search for lower electronic states. The program then solved that slab again with Fermi–Dirac occupations at 300 K, on k-points that it chose for an error of 1% in the resistance (612 inequivalent ones in r²SCAN, where the table of runs counts the first run's). Each crystal's potential comes from a bulk run of its own. The plane waves fade out smoothly around 510 eV in r²SCAN, 480 eV in PBEsol and 570 eV in LAK. The conductance per area, G, is averaged over the electrons' energies at 300 K, with the atoms at rest, and is summed over 750 inequivalent k-points in r²SCAN, which the program refined. With G₁ and G₂ the perfect crystals' ballistic conductances, the specific resistance is 1/G − (1/G₁ + 1/G₂)/2, a formula that takes the arriving electrons' directions to be randomised. 1 fΩ m² is 10⁻¹⁵ Ω m². Those sizes and methods are of the cell with 6.19 guests per nm². The clean boundary has the same cutoffs, in its own repeat.", "structure_found_by": "The clean boundary is flat, ordered and at 0 K. 1,798 trials on interatomic potentials, ranked by the learned potential PET-MAD, proposed its forms. r²SCAN relaxed the best in a periodic bicrystal, whose boundaries are about 13 Å apart, and this is the lowest that ended soundly, or the simplest that ties with it. It was then set between two perfect crystals at r²SCAN's lattice, which were held at the offset of that bicrystal's grains, and r²SCAN relaxed the 20 Å between them again, in a slab with about 7 Å or more of each. At 1.24 guests per nm², a learned potential proposed the guest's sites, r²SCAN relaxed 7 of them, and the lowest sound one was taken. Each denser cell starts from that site in a smaller repeat, with no new search, so it needn't be the lowest form at its coverage, and whether it would form wasn't calculated. Every cell was relaxed as a bicrystal with guests at one of its two boundaries, whose grains could part and slide, and then between perfect crystals as the clean one was. The guests are an ordered array, and not a random one. The dilute guest had no moment over 0.1 μB, so no cell has spin.", "tests": "On 15 ordered grain boundaries in 11 conductors, 25 Å of each crystal in the slab changed the resistance by at most 0.5%. Relaxing a region about 10 Å thicker around each of those boundaries changed its resistance by at most 2%. As a second code, SIESTA with TBtrans repeated 200 of our smaller ordered boundaries in PBEsol, on the same structures and by the same formula. Of those, 95 had a guest, and 183 were drawn at random. It gave no result on 2 more. Our DFT code's whole resistance differed from SIESTA's by a median 1.3%, and by at most 20%. In seven null tests, in which the guest was the host's own atom in a shaken supercell, the resistance came within 1.5% of the clean boundary's, and our margin for a real change is twice that. Without the refined run, what the guests add in the main method moved by a median 0.2% of the clean boundary's resistance, and by at most 3%, in 51 cells of 19 cases. A null test at copper's coherent twin was then 3.6% off, so without that run the margin is 7% at a boundary that reflects under a tenth.", "lab_check": "We found no usable measurement of what a known amount of an impurity adds to a boundary's resistance. On elemental metals' clean boundaries this method missed its lab check, as in earlier studies, since real polycrystals resisted up to several times as much.", "the_dilute_site": {"about": "In r²SCAN, PBEsol and RPBE, on r²SCAN's structures, scaled to each method's lattice, at a fixed length and at 0 K. A negative energy favours the boundary over the guest's lowest site in the bulk. In 20 tests, twice the area moved such an energy by about 0.04 eV on average (3 to 6% of the mean size), and by 0.2 eV at most. The lab check above isn't of these energies.", "sort": "an added atom", "distance_from_the_boundary's_plane_A": 0.02, "segregation_energy_eV": {"r²SCAN": -1.19, "PBEsol": -1.23, "RPBE": -1.05}}, "by_coverage": [{"guests_per_nm2": 1.24, "guests'_spacing_along_their_rows_and_between_those_A": [8.5, 9.5], "doubts": ["Some of these results are doubtful; see the notes after them."], "results": {"r²SCAN": {"specific_resistance_fOhm_m2": 0.34, "conductance_per_fOhm_m2": 1.308, "perfect_crystal's_ballistic_conductance_per_fOhm_m2": 2.36, "percent_of_channels_reflected": 44.5, "program's_estimate_of_the_k_sum's_error_in_the_conductance_percent": 0.7}, "PBEsol": {"specific_resistance_fOhm_m2": 0.347, "conductance_per_fOhm_m2": 1.291, "perfect_crystal's_ballistic_conductance_per_fOhm_m2": 2.34, "percent_of_channels_reflected": 44.8, "program's_estimate_of_the_k_sum's_error_in_the_conductance_percent": 0.9}, "LAK": {"specific_resistance_fOhm_m2": 0.335, "conductance_per_fOhm_m2": 1.321, "perfect_crystal's_ballistic_conductance_per_fOhm_m2": 2.37, "percent_of_channels_reflected": 44.3, "program's_estimate_of_the_k_sum's_error_in_the_conductance_percent": 0.7}}, "clean_boundary's_specific_resistance_fOhm_m2": {"r²SCAN": 0.309, "PBEsol": 0.318, "LAK": 0.302}, "added_resistance_fOhm_m2": {"r²SCAN": 0.031, "PBEsol": 0.029, "LAK": 0.033}, "added_as_percent_of_the_clean": {"r²SCAN": 10, "PBEsol": 9, "LAK": 11}, "agreement": "All 3 methods with a value have it raise the resistance, by 9% to 11%.", "in_r²SCAN": {"guest's_neighbours_within_1.25_times_its_shortest_bonds_A": {"Rh": [2.01, 2.01, 2.07, 2.07, 2.11, 2.11]}, "widening_over_the_clean_boundary_A": 0.06, "grains'_slide_from_the_start_A": 0.05, "largest_change_in_a_distance_under_3.5_A_from_the_start_A": 0.04, "guest's_Bader_charge_e": -0.9}, "notes_on_the_results": {"doubts": ["In r²SCAN and PBEsol and LAK this cell or the clean one lacks the second, refined self-consistent run, so their difference is less sure.", "In the transmission's longer slab r²SCAN leaves a force of 0.10 eV/Å on a relaxed atom."]}}, {"guests_per_nm2": 3.1, "guests'_spacing_along_their_rows_and_between_those_A": [4.7, 6.9], "doubts": ["Some of these results are doubtful; see the notes after them."], "results": {"r²SCAN": {"specific_resistance_fOhm_m2": 0.398, "conductance_per_fOhm_m2": 1.216, "perfect_crystal's_ballistic_conductance_per_fOhm_m2": 2.36, "percent_of_channels_reflected": 48.4, "program's_estimate_of_the_k_sum's_error_in_the_conductance_percent": 0.8}, "PBEsol": {"specific_resistance_fOhm_m2": 0.405, "conductance_per_fOhm_m2": 1.201, "perfect_crystal's_ballistic_conductance_per_fOhm_m2": 2.34, "percent_of_channels_reflected": 48.7, "program's_estimate_of_the_k_sum's_error_in_the_conductance_percent": 0.8}, "LAK": {"specific_resistance_fOhm_m2": 0.391, "conductance_per_fOhm_m2": 1.231, "perfect_crystal's_ballistic_conductance_per_fOhm_m2": 2.37, "percent_of_channels_reflected": 48.1, "program's_estimate_of_the_k_sum's_error_in_the_conductance_percent": 0.8}}, "clean_boundary's_specific_resistance_fOhm_m2": {"r²SCAN": 0.309, "PBEsol": 0.318, "LAK": 0.302}, "added_resistance_fOhm_m2": {"r²SCAN": 0.089, "PBEsol": 0.088, "LAK": 0.089}, "added_as_percent_of_the_clean": {"r²SCAN": 29, "PBEsol": 28, "LAK": 29}, "agreement": "All 3 methods with a value have it raise the resistance, by 28% to 29%.", "in_r²SCAN": {"guest's_neighbours_within_1.25_times_its_shortest_bonds_A": {"Rh": [2.01, 2.01, 2.08, 2.08, 2.11, 2.11]}, "widening_over_the_clean_boundary_A": 0.16, "grains'_slide_from_the_start_A": 0.06, "largest_change_in_a_distance_under_3.5_A_from_the_start_A": 0.15, "guest's_Bader_charge_e": -0.89}, "notes_on_the_results": {"doubts": ["In the transmission's longer slab r²SCAN leaves a force of 0.11 eV/Å on a relaxed atom."]}}, {"guests_per_nm2": 6.19, "guests'_spacing_along_their_rows_and_between_those_A": [3.8, 4.3], "doubts": ["Some of these results are doubtful; see the notes after them."], "results": {"r²SCAN": {"specific_resistance_fOhm_m2": 0.623, "conductance_per_fOhm_m2": 0.9547, "perfect_crystal's_ballistic_conductance_per_fOhm_m2": 2.36, "percent_of_channels_reflected": 59.5, "program's_estimate_of_the_k_sum's_error_in_the_conductance_percent": 0.8}, "PBEsol": {"specific_resistance_fOhm_m2": 0.637, "conductance_per_fOhm_m2": 0.9403, "perfect_crystal's_ballistic_conductance_per_fOhm_m2": 2.34, "percent_of_channels_reflected": 59.9, "program's_estimate_of_the_k_sum's_error_in_the_conductance_percent": 0.8}, "LAK": {"specific_resistance_fOhm_m2": 0.608, "conductance_per_fOhm_m2": 0.9718, "perfect_crystal's_ballistic_conductance_per_fOhm_m2": 2.37, "percent_of_channels_reflected": 59.1, "program's_estimate_of_the_k_sum's_error_in_the_conductance_percent": 0.8}}, "clean_boundary's_specific_resistance_fOhm_m2": {"r²SCAN": 0.309, "PBEsol": 0.318, "LAK": 0.302}, "added_resistance_fOhm_m2": {"r²SCAN": 0.314, "PBEsol": 0.319, "LAK": 0.306}, "added_as_percent_of_the_clean": {"r²SCAN": 102, "PBEsol": 101, "LAK": 101}, "agreement": "All 3 methods with a value have it raise the resistance, by 101% to 102%.", "in_r²SCAN": {"guest's_neighbours_within_1.25_times_its_shortest_bonds_A": {"Rh": [1.94, 1.96, 1.99, 1.99, 2.28]}, "widening_over_the_clean_boundary_A": 0.42, "grains'_slide_from_the_start_A": 0.19, "largest_change_in_a_distance_under_3.5_A_from_the_start_A": 0.56, "guest's_Bader_charge_e": -0.89}, "notes_on_the_results": {"doubts": ["In the transmission's longer slab r²SCAN leaves a force of 0.10 eV/Å on a relaxed atom."]}}], "the_boundary": {"about": "In r²SCAN, for the clean boundary in the periodic bicrystal. A bond joins atoms within 3.24 Å. An atom is disturbed if its neighbours lie, as a root mean square, over a tenth of the shortest bond from their places in either grain.", "lattice_constants_A": [3.801, 3.801, 3.801], "energy_J_m2": 1.457, "excess_volume_A3_per_A2": 0.38, "repeat's_area_A2": 16.1, "the_boundary's_plane_is": "no mirror or glide plane", "disturbed_atoms_per_nm2": 31.0, "net_bonds_missing_per_nm2": 18.6, "shortest_distances_A": {"bicrystal": {"Rh–Rh": 2.37}, "bulk": {"Rh–Rh": 2.69}}}, "structure_at_6.19_guests_per_nm2": {"guest's_place_among_the_atoms_between_counted_from_0": 12, "repeat_in_the_plane_A": [[3.8006, 0.0, 0.0], [-1.9003, 4.2492, 0.0]], "lower_crystal": {"fills_the_heights_below_A": 3.123, "vectors_A": [[-3.8006, 0.0, 0.0], [-1.9003, -4.2492, 0.0], [-1.9003, -1.6997, 0.8498]], "atoms_A": [["Rh", 0.949, 3.352, 6.947]]}, "atoms_between_A": [["Rh", 0.949, 1.658, 3.547], ["Rh", 0.949, 4.204, 4.4], ["Rh", -0.951, 2.5, 5.244], ["Rh", 0.949, 0.804, 6.101], ["Rh", 0.949, 3.358, 6.935], ["Rh", 2.849, 1.658, 7.793], ["Rh", -0.951, 4.206, 8.653], ["Rh", 0.949, 2.516, 9.488], ["Rh", 2.849, 0.811, 10.317], ["Rh", -0.951, 3.322, 11.209], ["Rh", 0.949, 1.645, 11.969], ["Rh", 0.949, 4.182, 13.041], ["N", 0.949, 0.081, 13.624], ["Rh", 0.95, 1.792, 14.547], ["Rh", -0.95, 3.448, 15.372], ["Rh", 2.851, 0.956, 16.278], ["Rh", 0.95, 2.647, 17.08], ["Rh", 0.95, 0.094, 17.943], ["Rh", 2.85, 1.803, 18.789], ["Rh", 0.95, 3.5, 19.65], ["Rh", 0.95, 0.945, 20.494], ["Rh", -0.95, 2.64, 21.336], ["Rh", 2.85, 0.091, 22.187], ["Rh", 0.95, 1.796, 23.042]], "upper_crystal": {"fills_the_heights_above_A": 23.462, "vectors_A": [[3.8006, 0.0, 0.0], [1.9003, 4.2492, 0.0], [1.9003, 1.6997, 0.8498]], "atoms_A": [["Rh", 0.95, 0.94, 20.488]]}}, "run_times": ["r²SCAN relaxation between two leads, in our DFT code, 2 runs (39 to 40 atoms): 35 to 80 s each on 16 vCPUs (AMD EPYC).", "r²SCAN relaxation of a bicrystal and its third vector, in our DFT code, 2 runs (150 to 151 atoms): 18 to 34 s each on one H200.", "r²SCAN relaxation between two leads, in our DFT code, 2 runs (79 to 196 atoms): 13 to 32 s each on one H200.", "transmission in our DFT code, with no result as it passed its time limit, 3 runs: 7,204 s each on one H200.", "r²SCAN transmission in our DFT code, in which at least one calculation stopped for want of memory: 1,041 s on 32 vCPUs (AMD EPYC).", "r²SCAN transmission in our DFT code, 2 runs (119 to 296 atoms): 409 to 431 s each on one H200.", "PBEsol transmission in our DFT code, in which at least one calculation stopped for want of memory (296 atoms): 997 s on 32 vCPUs (AMD EPYC).", "PBEsol transmission in our DFT code, 2 runs (119 to 296 atoms): 333 to 407 s each on one H200.", "LAK transmission in our DFT code, in which at least one calculation stopped for want of memory: 292 s on 32 vCPUs (AMD EPYC).", "LAK transmission in our DFT code, 2 runs (119 to 296 atoms): 482 to 510 s each on one H200.", "r²SCAN transmission in our DFT code, 2 runs (59 to 60 atoms): 10,140 to 20,212 s each on 32 vCPUs (AMD EPYC).", "PBEsol transmission in our DFT code, 2 runs (59 to 60 atoms): 15,233 to 17,267 s each on 32 vCPUs (AMD EPYC, Intel Xeon).", "LAK transmission in our DFT code, 2 runs (59 to 60 atoms): 15,009 to 30,749 s each on 32 vCPUs (AMD EPYC).", "r²SCAN relaxation of a bicrystal and its third vector, in our DFT code, 4 runs (30 to 61 atoms): 42 to 123 s each on 16 vCPUs (AMD EPYC)."]}